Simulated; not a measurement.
{"formula": "RhO(SO4)", "space_group": "C2/c", "property": "magnetic moments under pressure", "method": {"name": "r²SCAN, from cells of slightly less and more volume with the shape and atoms relaxed, at 0 K", "program": "dft", "known_error": "In our tests of r²SCAN on three strongly magnetic metals, the net moment's fall with pressure was within 12% of the measured one in two of them, but three times too small in YFe₂, and in 29 crystals whose d ln m/d ln V was 1 or more, another meta-GGA found no magnetic order in half, and typically differed by a factor of two in the rest."}, "notes": ["The remaining notes are on the crystal's structure and ground state.", "Without a U, r²SCAN can turn an insulating oxide or halide with moments into a metal.", "r²SCAN can give a metal moments that are too large, or that the real one lacks, and can choose the wrong order."], "caution": "Some of these results are doubtful; see the notes after them.", "structure": {"cell": {"a": 7.209, "b": 7.146, "c": 7.088, "beta": 119.27}, "sites": [["Rh", "4a", 0, 0, 0], ["S", "4e", 0, 0.3877, 0.25], ["O", "4e", 0, 0.9096, 0.25], ["O", "8f", 0.0145, 0.2744, 0.4311], ["O", "8f", 0.181, 0.4798, 0.8318]], "relaxed_in": "r²SCAN", "starting_structure": "a calculated one from the Alexandria database"}, "values": {"log_moment_slope_with_log_volume": null, "hydrostatic_bulk_modulus_GPa": 77.2}, "ground_state": {"method": "r²SCAN", "program": "dft", "energy_above_hull_meV_per_atom": 78, "magnetic_order": "ferromagnetic", "kind_of_order_is_decided_in_this_method": false}, "notes_on_the_results": {"notes": ["With 2% less and more volume (steps of 0.02 in ln V), and the shape and atoms relaxed, in the same magnetic order, the pressure changes by +1.66 and −1.43 GPa, which is a bulk modulus of 77.2 GPa. Each 1% of volume changes a by 0.16%, b by 0.71% and c by 0.13%, and the angles too.", "The moments are too weak for a slope, at 0.039 μB per atom. From the squeezed cell to the stretched one, the integral of the spin density's size is 0.039, 0.039 and 0.039 μB per atom.", "Its elastic constants didn't settle whether the structure is mechanically stable, and these results are for it with its symmetry kept.", "The remaining notes are on the crystal's structure and ground state.", "The magnetic order is undecided, since a rougher run with opposed spins, which are slight within the atomic spheres, ended near or below parallel spins and wasn't followed up."]}, "run_times": {"this_property": ["r²SCAN relaxation in a fixed cell, 7 runs (14 atoms, 576 k-points, spin-polarised): from 31 s (4 steps) to 1.7 min (5 steps) on 16 vCPUs (AMD EPYC), summing to 7.2 min."]}}